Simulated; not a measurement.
{"series": "A free film of a compound in the phase polar orthorhombic (Pca2₁) with (110) faces, 8 layers of cations thick, at its crystal's own lattice, with 1 × (HCl taken up) on each face of the cell", "what_changes": "the compound", "about": "These values are gathered from the members' own records, and the series may have further members that aren't given here. A pair of members is compared in the methods that have both. The methods disagree on it if two put it in opposite orders, each by more than any stated margin, and it's otherwise too close to tell if one is within that margin. Signs are counted likewise. A percentage is null where the mean size is within the margin. Agreement between methods doesn't show that they're right.", "quantities": [{"quantity": "the mean surface energy of its two faces, against free HCl at 0 K, in J/m²", "methods_and_checks": ["Single points, in VASP unless another code is named, on r²SCAN+rVV10 structures that the learned potential PET-MAD searched, at 0 K with static nuclei. One-shot HSE06 is HSE06's energy and levels on r²SCAN+rVV10's orbitals, without self-consistency. It hasn't been checked against measurements. A search with twice the effort, from another seed, found a lower form, by over 0.02 J/m², in 3 of 34 films with an ending or moved ions that keep their phase. The largest gain was 0.09 J/m², or 8% of their mean surface energy. The records give the forms so found, but a film with no such start may have missed as much."], "members": [{"member": "HfO2", "r²SCAN+rVV10": 0.799, "r²SCAN": 0.616, "PBEsol": 0.564, "LDA": 0.644, "one-shot HSE06": 0.513}, {"member": "ZrO2", "r²SCAN+rVV10": 0.704, "r²SCAN": 0.536, "PBEsol": 0.496, "LDA": 0.579, "one-shot HSE06": 0.451}, {"member": "Hf0.5Zr0.5O2", "r²SCAN+rVV10": 0.751, "r²SCAN": 0.575, "PBEsol": 0.533, "LDA": 0.614, "one-shot HSE06": 0.482}], "agreement": {"margin": 0.02, "all methods": {"on_each_member's_sign": {"agree": 3, "disagree": 0}, "on_each_pair's_order": {"agree": 3, "disagree": 0}}, "r²SCAN against r²SCAN+rVV10": {"on_each_member's_sign": {"agree": 3, "disagree": 0}, "on_each_pair's_order": {"agree": 3, "disagree": 0}, "mean_difference": -0.176, "mean_absolute_difference_as_percent_of_the_mean_size": 23.4, "mean_absolute_difference_in_changes_between_members_as_percent_of_their_mean_size": 15.8}, "PBEsol against r²SCAN+rVV10": {"on_each_member's_sign": {"agree": 3, "disagree": 0}, "on_each_pair's_order": {"agree": 3, "disagree": 0}, "mean_difference": -0.22, "mean_absolute_difference_as_percent_of_the_mean_size": 29.3, "mean_absolute_difference_in_changes_between_members_as_percent_of_their_mean_size": 28.4}, "LDA against r²SCAN+rVV10": {"on_each_member's_sign": {"agree": 3, "disagree": 0}, "on_each_pair's_order": {"agree": 3, "disagree": 0}, "mean_difference": -0.139, "mean_absolute_difference_as_percent_of_the_mean_size": 18.5, "mean_absolute_difference_in_changes_between_members_as_percent_of_their_mean_size": 31.6}, "one-shot HSE06 against r²SCAN+rVV10": {"on_each_member's_sign": {"agree": 3, "disagree": 0}, "on_each_pair's_order": {"agree": 3, "disagree": 0}, "mean_difference": -0.269, "mean_absolute_difference_as_percent_of_the_mean_size": 35.8, "mean_absolute_difference_in_changes_between_members_as_percent_of_their_mean_size": 34.7}}}, {"quantity": "the film's energy over the compound's usual crystal, against free HCl at 0 K, in meV per cation", "methods_and_checks": ["Single points, in VASP unless another code is named, on r²SCAN+rVV10 structures that the learned potential PET-MAD searched, at 0 K with static nuclei. One-shot HSE06 is HSE06's energy and levels on r²SCAN+rVV10's orbitals, without self-consistency. It hasn't been checked against measurements. A search with twice the effort, from another seed, found a lower form, by over 0.02 J/m², in 3 of 34 films with an ending or moved ions that keep their phase. The largest gain was 0.09 J/m², or 8% of their mean surface energy. The records give the forms so found, but a film with no such start may have missed as much."], "members": [{"member": "HfO2", "r²SCAN+rVV10": 272.3, "r²SCAN": 237.0, "PBEsol": 220.6, "LDA": 232.0, "one-shot HSE06": 217.8}, {"member": "ZrO2", "r²SCAN+rVV10": 238.8, "r²SCAN": 205.4, "PBEsol": 196.2, "LDA": 208.0, "one-shot HSE06": 193.2}, {"member": "Hf0.5Zr0.5O2", "r²SCAN+rVV10": 255.1, "r²SCAN": 220.6, "PBEsol": 208.8, "LDA": 220.1, "one-shot HSE06": 205.1}], "agreement": {"margin": 3.0, "all methods": {"on_each_member's_sign": {"agree": 3, "disagree": 0}, "on_each_pair's_order": {"agree": 3, "disagree": 0}}, "r²SCAN against r²SCAN+rVV10": {"on_each_member's_sign": {"agree": 3, "disagree": 0}, "on_each_pair's_order": {"agree": 3, "disagree": 0}, "mean_difference": -34.4, "mean_absolute_difference_as_percent_of_the_mean_size": 13.5, "mean_absolute_difference_in_changes_between_members_as_percent_of_their_mean_size": 5.7}, "PBEsol against r²SCAN+rVV10": {"on_each_member's_sign": {"agree": 3, "disagree": 0}, "on_each_pair's_order": {"agree": 3, "disagree": 0}, "mean_difference": -46.9, "mean_absolute_difference_as_percent_of_the_mean_size": 18.4, "mean_absolute_difference_in_changes_between_members_as_percent_of_their_mean_size": 27.2}, "LDA against r²SCAN+rVV10": {"on_each_member's_sign": {"agree": 3, "disagree": 0}, "on_each_pair's_order": {"agree": 3, "disagree": 0}, "mean_difference": -35.4, "mean_absolute_difference_as_percent_of_the_mean_size": 13.8, "mean_absolute_difference_in_changes_between_members_as_percent_of_their_mean_size": 28.4}, "one-shot HSE06 against r²SCAN+rVV10": {"on_each_member's_sign": {"agree": 3, "disagree": 0}, "on_each_pair's_order": {"agree": 3, "disagree": 0}, "mean_difference": -50.0, "mean_absolute_difference_as_percent_of_the_mean_size": 19.6, "mean_absolute_difference_in_changes_between_members_as_percent_of_their_mean_size": 26.6}}}, {"quantity": "the film's gap, in eV", "methods_and_checks": ["Single points, in VASP unless another code is named, on r²SCAN+rVV10 structures that the learned potential PET-MAD searched, at 0 K with static nuclei. One-shot HSE06 is HSE06's energy and levels on r²SCAN+rVV10's orbitals, without self-consistency. The crystals' ionisation energies in HSE06, one-shot or self-consistent, against 9 from photoemission on oxides and GaN: 7% off on average (our mark is 10%), and 3 are too large in size; the changes between them are 71% off (mark 50%), and 24 of 27 go the right way. This missed our marks. A search with twice the effort, from another seed, found a lower form, by over 0.02 J/m², in 3 of 34 films with an ending or moved ions that keep their phase. The largest gain was 0.09 J/m², or 8% of their mean surface energy. The records give the forms so found, but a film with no such start may have missed as much. With hydrogen on the faces, the levels depend on which of several nearly tied arrangements is lowest. In 33 of our first 94 watered films with several forms, those within 0.1 eV of each other differed by over 0.5 eV in the vacuum's step, and by up to 1.9 eV, or 30% of an ionisation energy. One-shot gaps are wider than self-consistent ones by 10% in TiO2, 32% in CeO2, and within 5% of them in our other compounds that had both."], "members": [{"member": "HfO2", "r²SCAN+rVV10": 4.77, "one-shot HSE06": 6.0}, {"member": "ZrO2", "r²SCAN+rVV10": 4.37, "one-shot HSE06": 5.59}, {"member": "Hf0.5Zr0.5O2", "r²SCAN+rVV10": 4.46, "one-shot HSE06": 5.69}], "agreement": {"margin": 0.05, "one-shot HSE06 against r²SCAN+rVV10": {"on_each_member's_sign": {"agree": 3, "disagree": 0}, "on_each_pair's_order": {"agree": 3, "disagree": 0}, "mean_difference": 1.23, "mean_absolute_difference_as_percent_of_the_mean_size": 27.1, "mean_absolute_difference_in_changes_between_members_as_percent_of_their_mean_size": 2.5}}}, {"quantity": "the crystal's ionisation energy through the film's faces, as their mean, in eV", "methods_and_checks": ["Single points, in VASP unless another code is named, on r²SCAN+rVV10 structures that the learned potential PET-MAD searched, at 0 K with static nuclei. One-shot HSE06 is HSE06's energy and levels on r²SCAN+rVV10's orbitals, without self-consistency. The crystals' ionisation energies in HSE06, one-shot or self-consistent, against 9 from photoemission on oxides and GaN: 7% off on average (our mark is 10%), and 3 are too large in size; the changes between them are 71% off (mark 50%), and 24 of 27 go the right way. This missed our marks. A search with twice the effort, from another seed, found a lower form, by over 0.02 J/m², in 3 of 34 films with an ending or moved ions that keep their phase. The largest gain was 0.09 J/m², or 8% of their mean surface energy. The records give the forms so found, but a film with no such start may have missed as much. With hydrogen on the faces, the levels depend on which of several nearly tied arrangements is lowest. In 33 of our first 94 watered films with several forms, those within 0.1 eV of each other differed by over 0.5 eV in the vacuum's step, and by up to 1.9 eV, or 30% of an ionisation energy. One-shot gaps are wider than self-consistent ones by 10% in TiO2, 32% in CeO2, and within 5% of them in our other compounds that had both."], "members": [{"member": "HfO2", "r²SCAN+rVV10": 8.1, "one-shot HSE06": 8.85}, {"member": "ZrO2", "r²SCAN+rVV10": 8.04, "one-shot HSE06": 8.79}, {"member": "Hf0.5Zr0.5O2", "r²SCAN+rVV10": 8.12, "one-shot HSE06": 8.87}], "agreement": {"margin": 0.05, "one-shot HSE06 against r²SCAN+rVV10": {"on_each_member's_sign": {"agree": 3, "disagree": 0}, "on_each_pair's_order": {"agree": 2, "disagree": 0, "too_close_to_tell": 1}, "mean_difference": 0.75, "mean_absolute_difference_as_percent_of_the_mean_size": 9.3, "mean_absolute_difference_in_changes_between_members_as_percent_of_their_mean_size": 0.0}}}, {"quantity": "the energy of the change from the bare film, against free HCl at 0 K, in eV for each (HCl taken up)", "methods_and_checks": ["Single points, in VASP unless another code is named, on r²SCAN+rVV10 structures that the learned potential PET-MAD searched, at 0 K with static nuclei. One-shot HSE06 is HSE06's energy and levels on r²SCAN+rVV10's orbitals, without self-consistency. It hasn't been checked against measurements. A search with twice the effort, from another seed, found a lower form, by over 0.02 J/m², in 3 of 34 films with an ending or moved ions that keep their phase. The largest gain was 0.09 J/m², or 8% of their mean surface energy. The records give the forms so found, but a film with no such start may have missed as much."], "members": [{"member": "HfO2", "r²SCAN+rVV10": -2.902, "r²SCAN": -2.748, "PBEsol": -2.546, "LDA": -2.798, "one-shot HSE06": -2.64}, {"member": "ZrO2", "r²SCAN+rVV10": -2.741, "r²SCAN": -2.593, "PBEsol": -2.39, "LDA": -2.653, "one-shot HSE06": -2.506}, {"member": "Hf0.5Zr0.5O2", "r²SCAN+rVV10": -2.783, "r²SCAN": -2.636, "PBEsol": -2.432, "LDA": -2.689, "one-shot HSE06": -2.552}], "agreement": {"margin": 0.03, "all methods": {"on_each_member's_sign": {"agree": 3, "disagree": 0}, "on_each_pair's_order": {"agree": 3, "disagree": 0}}, "r²SCAN against r²SCAN+rVV10": {"on_each_member's_sign": {"agree": 3, "disagree": 0}, "on_each_pair's_order": {"agree": 3, "disagree": 0}, "mean_difference": 0.15, "mean_absolute_difference_as_percent_of_the_mean_size": 5.3, "mean_absolute_difference_in_changes_between_members_as_percent_of_their_mean_size": 4.3}, "PBEsol against r²SCAN+rVV10": {"on_each_member's_sign": {"agree": 3, "disagree": 0}, "on_each_pair's_order": {"agree": 3, "disagree": 0}, "mean_difference": 0.353, "mean_absolute_difference_as_percent_of_the_mean_size": 12.6, "mean_absolute_difference_in_changes_between_members_as_percent_of_their_mean_size": 3.1}, "LDA against r²SCAN+rVV10": {"on_each_member's_sign": {"agree": 3, "disagree": 0}, "on_each_pair's_order": {"agree": 3, "disagree": 0}, "mean_difference": 0.0953, "mean_absolute_difference_as_percent_of_the_mean_size": 3.4, "mean_absolute_difference_in_changes_between_members_as_percent_of_their_mean_size": 9.9}, "one-shot HSE06 against r²SCAN+rVV10": {"on_each_member's_sign": {"agree": 3, "disagree": 0}, "on_each_pair's_order": {"agree": 3, "disagree": 0}, "mean_difference": 0.243, "mean_absolute_difference_as_percent_of_the_mean_size": 8.6, "mean_absolute_difference_in_changes_between_members_as_percent_of_their_mean_size": 19.3}}}, {"quantity": "the mean surface stress, in N/m", "methods_and_checks": ["Single points, in VASP unless another code is named, on r²SCAN+rVV10 structures that the learned potential PET-MAD searched, at 0 K with static nuclei. One-shot HSE06 is HSE06's energy and levels on r²SCAN+rVV10's orbitals, without self-consistency. It hasn't been checked against measurements. A search with twice the effort, from another seed, found a lower form, by over 0.02 J/m², in 3 of 34 films with an ending or moved ions that keep their phase. The largest gain was 0.09 J/m², or 8% of their mean surface energy. The records give the forms so found, but a film with no such start may have missed as much."], "members": [{"member": "HfO2", "r²SCAN+rVV10": -0.52}, {"member": "ZrO2", "r²SCAN+rVV10": -0.25}, {"member": "Hf0.5Zr0.5O2", "r²SCAN+rVV10": -0.44}]}, {"quantity": "the polar shift in the film's middle, as a percentage of the crystal's", "methods_and_checks": ["Single points, in VASP unless another code is named, on r²SCAN+rVV10 structures that the learned potential PET-MAD searched, at 0 K with static nuclei. One-shot HSE06 is HSE06's energy and levels on r²SCAN+rVV10's orbitals, without self-consistency. It hasn't been checked against measurements. A search with twice the effort, from another seed, found a lower form, by over 0.02 J/m², in 3 of 34 films with an ending or moved ions that keep their phase. The largest gain was 0.09 J/m², or 8% of their mean surface energy. The records give the forms so found, but a film with no such start may have missed as much. With hydrogen on the faces, the levels depend on which of several nearly tied arrangements is lowest. In 33 of our first 94 watered films with several forms, those within 0.1 eV of each other differed by over 0.5 eV in the vacuum's step, and by up to 1.9 eV, or 30% of an ionisation energy."], "members": [{"member": "HfO2", "r²SCAN+rVV10": 96.0}, {"member": "ZrO2", "r²SCAN+rVV10": 94.0}, {"member": "Hf0.5Zr0.5O2", "r²SCAN+rVV10": 95.0}]}]}